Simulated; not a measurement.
{"formula": "C15H15Br2NO4", "space_group": "P-1", "property": "spin–orbit splittings at the band edges", "method": {"name": "r²SCAN with spin–orbit coupling", "program": "dft", "known_error": "In our tests on 11 semiconductors with no atom heavier than tellurium, r²SCAN's split-off energies were typically 5% under the measured ones (in Carrier and Wei, arXiv:cond-mat/0403409), while its gaps are usually too narrow, and its spin splittings have had only one test against measurement (Sakano et al., arXiv:1205.3005)."}, "notes": ["The bands, and so the gap, were made self-consistent with spin–orbit coupling, with no atom moved.", "The crystal has an inversion, which with time reversal keeps every level twofold, so no band's spins are split.", "Coordinates of k are in the reciprocal axes of the conventional cell.", "The remaining notes are on the crystal's structure and ground state.", "In a crystal of molecules, the gap in r²SCAN+rVV10 was typically 35 to 45% narrower than by G₀W₀ in our tests."], "structure": {"cell": {"a": 6.872, "b": 10.629, "c": 11.43, "alpha": 99.59, "beta": 94.57, "gamma": 104.61}, "sites": [["C", "2i", 0.0646, 0.2941, 0.2395], ["C", "2i", 0.0753, 0.7682, 0.9716], ["C", "2i", 0.0927, 0.1701, -0.0081], ["C", "2i", 0.1194, 0.6834, 0.0592], ["C", "2i", 0.1405, 0.5348, 0.3229], ["C", "2i", 0.2057, 0.4046, 0.45], ["C", "2i", 0.217, 0.6173, 0.4305], ["C", "2i", 0.2196, 0.9496, 0.3868], ["C", "2i", 0.2254, 0.3, 0.5038], ["C", "2i", 0.2469, 0.7601, 0.4593], ["C", "2i", 0.2679, 0.868, 0.9553], ["C", "2i", 0.2599, 0.5367, 0.5132], ["C", "2i", 0.3008, 0.3302, 0.6245], ["C", "2i", 0.3371, 0.5654, 0.6337], ["C", "2i", 0.3558, 0.4612, 0.6882], ["H", "2i", -0.0192, 0.6089, 0.0662], ["H", "2i", 0.0417, 0.1054, 0.9043], ["H", "2i", 0.0901, 0.5567, 0.239], ["H", "2i", 0.1318, 0.1119, 0.0553], ["H", "2i", 0.1452, 0.9802, 0.4631], ["H", "2i", 0.152, 0.9715, 0.306], ["H", "2i", 0.1762, 0.7457, 0.1473], ["H", "2i", 0.1832, 0.1995, 0.4542], ["H", "2i", 0.2273, 0.2469, -0.0164], ["H", "2i", 0.2391, 0.9273, 0.8902], ["H", "2i", 0.2332, 0.6337, 0.0307], ["H", "2i", 0.3309, 0.934, 1.0411], ["H", "2i", 0.3802, 0.8167, 0.9265], ["H", "2i", 0.3813, 0.9996, 0.405], ["H", "2i", 0.3809, 0.6665, 0.6829], ["O", "2i", 0.0022, 0.6694, 0.8578], ["O", "2i", 0.0713, 0.185, 0.253], ["O", "2i", 0.1873, 0.8082, 0.3653], ["O", "2i", 0.3164, 0.8279, 0.5575], ["N", "2i", 0.1328, 0.4059, 0.3326], ["Br", "2i", 0.3263, 0.1878, 0.6984], ["Br", "2i", 0.4629, 0.5039, 0.8524]], "relaxed_in": "r²SCAN+rVV10", "starting_structure": "a measured one from the Crystallography Open Database"}, "values": {"r²SCAN_gap_without_the_coupling_eV": 3.3, "r²SCAN_gap_with_the_coupling_eV": 3.29, "valence_top_at": "zone-boundary point k = (−0.5, 0.5, 0.5)", "conduction_bottom_at": "zone-boundary point k = (−0.5, 0.5, 0.5)", "valence_spin_splitting_meV": 0, "valence_spin_splitting_coefficient_α_eV_Å": 0, "conduction_spin_splitting_meV": 0, "conduction_spin_splitting_coefficient_α_eV_Å": 0}, "ground_state": {"method": "r²SCAN+rVV10", "program": "dft", "energy_above_hull_meV_per_atom": 241, "magnetic_order": "none"}, "notes_on_the_results": {"notes": ["Without the coupling, neither edge is a threefold level that lies clear of the other bands, so no split-off energy is given."]}, "run_times": {"this_property": ["r²SCAN single point, 2 runs (74 atoms): 7 s (12 k-points) and 19 s (60 k-points) on 16 vCPUs (AMD EPYC).", "r²SCAN single point with band energies, 3 runs (74 atoms, 12 k-points): from 13 s (bands at 24 k-points) to 33 s (bands at 84 k-points) on 16 vCPUs (AMD EPYC), summing to 63 s.", "r²SCAN+SOC single point with band energies (74 atoms, 12 k-points, with a search for the band edges over many further k-points): 28 s on 16 vCPUs (AMD EPYC).", "Together these used 31 vCPU-minutes."]}}